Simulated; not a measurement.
{"formula": "Sr6PdAg", "space_group": "P-31c", "property": "Bader charges", "method": {"name": "r²SCAN, with Bader's analysis of the density", "program": "our DFT code", "known_error": "In our tests on over 100 crystals, our DFT code's and VASP's mean charges of an element differed by 0.01 e in the median, and by about 0.3 e at most, in perchlorates, where our DFT code's match a calculation with all the electrons."}, "notes": ["A Bader charge is not an oxidation state: in a salt it's usually smaller, and in an alloy it also counts how the atoms share the space.", "Our own script averages the atoms' charges, and gives any maximum of the density on a bond between two like atoms of a non-metal or metalloid to those atoms.", "Electrons between the atoms, as in an electride, count as an atom's unless the density has a maximum there."], "values": {"mean_charges_e": {"Sr": 0.87, "Pd": -2.76, "Ag": -2.44}, "mean_basin_volumes_Å3": {"Sr": 38.1, "Pd": 65.8, "Ag": 69.1}}, "structure": {"cell": {"a": 7.591, "c": 14.578}, "sites": [["Sr", "12i", 0.0013, 0.3246, 0.6219], ["Pd", "2b", 0, 0, 0], ["Ag", "2c", "1/3", "2/3", 0.25]], "relaxed_in": "r²SCAN", "starting_structure": "a calculated one from the Alexandria database"}, "ground_state": {"method": "r²SCAN", "program": "our DFT code", "energy_above_hull_meV_per_atom": 25, "magnetic_order": "none"}, "run_times": {"this_property": ["Our DFT code, r²SCAN single point with Bader charges (16 atoms, 196 k-points): 22 s on 16 vCPUs (AMD EPYC)."]}}